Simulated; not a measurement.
{"formula": "Ba2AgGaN", "space_group": "P2_1/m", "property": "electric field gradients and quadrupole couplings", "method": {"name": "r²SCAN+rVV10", "program": "dft", "known_error": "In our tests on 74 crystals, 83 quadrupole couplings of various elements lay typically 10% from the measured ones, and within 25% four times in five, though small ones can be far off."}, "notes": ["The gradients are for atoms at rest. Vzz is the tensor's principal value of largest size. A coupling is the size of eQVzz/h, for the isotope's tabulated quadrupole moment Q (Stone, IAEA, INDC(NDS)-0833, 2021). A site's number counts its element's sites in the structure's order."], "caution": "Some of these results are doubtful; see the notes after them.", "structure": {"cell": {"a": 7.504, "b": 4.403, "c": 8.779, "beta": 110.75}, "sites": [["Ba", "2e", 0.1807, 0.25, 0.3837], ["Ba", "2e", 0.2012, 0.25, 0.9569], ["Ag", "2e", 0.642, 0.25, 0.3048], ["Ga", "2e", 0.5581, 0.25, 0.7232], ["N", "2e", 0.8227, 0.25, 0.8391]], "relaxed_in": "r²SCAN+rVV10", "starting_structure": "a calculated one from the Alexandria database"}, "values": {"sites": {"Ba1": {"Vzz_1e21_V_per_m2": 4.16, "asymmetry": 0.31, "isotope": "137Ba", "quadrupole_coupling_size_MHz": 23.8, "highest_NQR_line_MHz": 12.1}, "Ba2": {"Vzz_1e21_V_per_m2": -4.85, "asymmetry": 0.82, "isotope": "137Ba", "quadrupole_coupling_size_MHz": 27.7, "highest_NQR_line_MHz": 15.3}, "Ag": {"Vzz_1e21_V_per_m2": 13.1, "asymmetry": 0.22}, "Ga": {"Vzz_1e21_V_per_m2": -17.1, "asymmetry": 0.37, "Vzz_axis": "towards a neighbouring N", "isotope": "69Ga", "quadrupole_coupling_size_MHz": 70.9, "highest_NQR_line_MHz": 36.3}, "N": {"Vzz_1e21_V_per_m2": -0.63, "asymmetry": 0.63, "isotope": "14N", "quadrupole_coupling_size_MHz": 0.312, "highest_NQR_line_MHz": 0.283}}}, "ground_state": {"method": "r²SCAN+rVV10", "program": "dft", "energy_above_hull_meV_per_atom": 71, "magnetic_order": "none"}, "notes_on_the_results": {"notes": ["By Löwdin's projections, Ga's p orbital along the axis of Vzz holds 0.72 electrons, and the two across it 0.65 each on average. These counts move charge from anions to cations, so they compare only between sites with like neighbours, and to about 0.03 electron. In our tests an imbalance of under 0.2 electron followed the gradient poorly.", "At Ba1, Ba2, Ag and N, a coarser mesh of k-points may change the gradient by up to a quarter, or by 0.04 × 10²¹ V/m² where it is small.", "Where the asymmetry is near 1, Vzz's sign and axis say little."]}, "run_times": {"this_property": ["r²SCAN+rVV10 single point with electric field gradients, 2 runs (10 atoms): 26 s (700 k-points) and 52 s (1,440 k-points) on 16 vCPUs (AMD EPYC).", "r²SCAN+rVV10 single point (10 atoms, 324 k-points): 17 s on 16 vCPUs (AMD EPYC).", "Together these used 25 vCPU-minutes."]}}